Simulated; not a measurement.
{"formula": "NdBi2O4Br", "space_group": "P4/mmm", "property": "point defect", "of": {"defect": "Mn on Nd's site"}, "method": {"name": "HSE06 supercell at one k-point, with the atoms held where r²SCAN left them after a search in PBEsol, and corrected for its size", "program": "VASP 6.6.1, with our DFT code for the band gap and the permittivities, and pydefect 0.10.1 for the correction", "known_error": "Twelve levels of V to Ni in five semiconductors, none an oxide or halide, lay 0.2 eV too near the valence band on average and up to 0.75."}, "notes": ["Charges from +4 to 0 were calculated, in a supercell of 64 atoms whose images lie 11.2 Å apart. There, at one mean-value k-point, away from Γ, VASP relaxed 29 defect structures with PBEsol, and then, with r²SCAN, the best at each charge that the defect held. A relaxation stops, often at its first step in the second functional, once it is predicted to gain under 4 meV more in the first or 8 meV in the second, and that gain is counted. One that runs out of steps may have up to 50 meV left. The size correction (after Kumagai and Oba) uses a static permittivity of 15 to 35 by axis.", "Only the nearest neighbours are listed, so longer bonds may be left out.", "The remaining notes are on the crystal's structure and ground state.", "Nd is calculated as trivalent, with its 4f electrons held in the core, so their moment and levels are left out. Its PAW file is pslibrary's, regenerated with an added f projector that was set by agreement with VASP.", "The gap in r²SCAN is typically 20 to 30% too narrow, by our tests.", "With spin–orbit coupling a gap in r²SCAN is usually too narrow, so it needn't be nearer the real one than the gap without.", "The ground state's values with spin–orbit coupling are our DFT code's without it, plus the changes that VASP finds in r²SCAN, since our DFT code can't add it with our PAW files that hold 4f electrons in the core."], "caution": "Some of these results are doubtful; see the notes after them.", "structure": {"cell": {"a": 3.945, "c": 9.344}, "sites": [["Nd", "1a", 0, 0, 0], ["Bi", "2h", 0.5, 0.5, 0.272], ["O", "4i", 0, 0.5, 0.1571], ["Br", "1b", 0, 0, 0.5]], "relaxed_in": "r²SCAN", "starting_structure": "a measured one from the Crystallography Open Database"}, "values": {"host_band_gap_eV": 2.14, "stable_charges": [3, 2, 0], "further_charges_may_be_stable": true, "transition_levels": [{"charges": "+3/+2", "above_valence_band_eV": 0.05, "below_conduction_band_eV": 2.08}, {"charges": "+2/0", "above_valence_band_eV": 0.11, "below_conduction_band_eV": 2.03}]}, "ground_state": {"method": "r²SCAN", "program": "our DFT code", "energy_above_hull_meV_per_atom": 0, "magnetic_order_without_4f_moments": "none"}, "notes_on_the_results": {"notes": ["VASP then ran HSE06 on six of the defect's structures and on the perfect cell, with the atoms held. Those are the states that were stable in r²SCAN or might become so, with any other spin that lay lowest in PBEsol but that neither of the two could hold, and the hybrid hasn't tested any other charge. The valence-band top is the perfect cell's highest level, moved by r²SCAN's step from its k-point to the true top, and the gap of 2.1 eV is HSE06's by our DFT code. These values leave out spin–orbit coupling, which narrows the ground state's gap by 0.17 eV. The 4f electrons of Nd are held in the core, so any band edge, level or trapping that they would bring is left out.", "As the Fermi level rises through the gap, the defect's charge goes from +3 to +2, then 0. (+3/+2) lies 0.05 eV above the valence-band top and 2.08 eV below the conduction-band bottom. (+2/0) lies 0.11 eV above the valence-band top and 2.03 eV below the conduction-band bottom. It takes more than one electron at once (negative U), and there the charge +1 lies 0.18 eV higher. No negative state was found to be stable in the gap.", "Counting from the valence-band top, the study from r²SCAN's energies, in the same gap, has (+3/0) at 0.60 eV.", "At a charge of +3, with one unpaired electron and 64% of the atoms' spin on one Mn, it has 5 O at 1.56 to 1.83 Å, where Nd had 8 O at 2.46 Å (of which 3 O are now 3.39 to 3.43 Å away), and lies 1.1 Å off the site, and one O atom has moved 2.1 Å towards the defect's site. At a charge of +2, with two unpaired electrons and 78% of the atoms' spin on one Mn, it has 5 O at 1.63 to 1.96 Å, where Nd had 8 O at 2.46 Å (of which 3 O are now 3.45 to 3.54 Å away), and lies 1.1 Å off the site, and one O atom has moved 1.6 Å towards the defect's site. At a charge of 0, with four unpaired electrons and 97% of the atoms' spin on one Mn, it has 4 O at 1.89 Å, where Nd had 8 O at 2.46 Å (of which 4 O are now 3.37 to 3.41 Å away), and lies 1.2 Å off the site.", "At a charge of +2, HSE06 leaves a force of 0.8 eV/Å, net of any in the perfect cell, on an atom, so that state might gain up to some tenths of an eV by relaxing.", "At a charge of +1 at least one starting structure didn't settle, or rearranged the whole cell, and is left out. Where Mn has a partly filled d or f shell, its levels are less sure, since its structures and spins come from semilocal functionals, and a hybrid too can misplace such a shell. No run was made at a negative charge, since the search stops where PBEsol shows no level of the defect's own for more electrons, so such a state isn't ruled out. That near the valence-band top, and at so high a charge, (+3/+2) and (+2/0) may not lie in the gap at all, given the error of the correction for the cell's size.", "The remaining notes are on the crystal's structure and ground state.", "The ground state's band edges weren't searched for again with spin–orbit coupling, so its gap with that may be too wide."]}, "run_times": {"this_property": ["Our DFT code, r²SCAN single point, 2 runs (8 atoms): 5 s (64 k-points) and 6 s (256 k-points) on 4 vCPUs (Intel Xeon).", "Our DFT code, HSE06 single point with band energies (8 atoms, 64 k-points, bands at 1 k-point): 20 s on 16 vCPUs (Intel Xeon).", "Our DFT code, r²SCAN single point with band energies (8 atoms, 128 k-points, bands at 4 k-points): 5 s on 4 vCPUs (AMD EPYC).", "Our DFT code, r²SCAN DFPT Γ-point phonons, permittivity and Born charges with their ground state (8 atoms, 100 k-points, 400-point k-mesh for the field's response in a reduced basis, 1,176-point k-mesh for the sum of the electric susceptibility): 61 s on 16 vCPUs (AMD EPYC).", "pydefect, finite-size charge corrections, 31 runs: 2 to 4 s each on 4 vCPUs (Intel Xeon), summing to 66 s.", "Its runs, timed or not, include those on the perfect crystal, and the semilocal search for the defect's structures."]}}